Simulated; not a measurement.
{"material": "amorphous Ta₆₇Ti₁₃Ge₁₂Hf₈ oxide", "family": "optical oxide films and glasses", "design": {"base": "Ta", "second": "Hf", "second_percent": 8, "third": "Ge", "third_percent": 12, "fourth": "Ti", "fourth_percent": 13}, "nominal_atomic_percent": {"Ge": 3.6, "Hf": 2.4, "O": 70.01, "Ta": 20.09, "Ti": 3.9}, "method": "One cell of this glass, which learned potentials quenched from the melt and DFT then relaxed. One cell's values scatter about the glass's. Springs kept the hot anions from pairing. So fast a quench leaves more disorder than a real glass has, and the composition may really crystallise or unmix. VASP then calculated the cells in r²SCAN+rVV10 at one k-point, without spin. A cell counts as relaxed if no force is over 0.15 eV/Å. A learned potential proposes how the ions follow a strain or a field, and directions in which it slides are pinned. That can leave one cell's modulus a fifth too high. The moduli are Voigt's averages, an upper bound. Neighbours are counted within 1.32 times the cation's usual distance to its three nearest anions, and their means are over the cations. The mean bond length averages each kind of bond's median. The formation energy is from the elements' crystals and molecules, whose runs had their own cutoff and k-meshes, with no correction. The electrons' responses are plain r²SCAN's. The spectrum is of independent electrons on a finer mesh, with the empty bands raised by HSE06's shift. Tauc's line is fitted where α is 30,000 to 200,000 per cm, and no gap is given where it ends well below the cells' lowest transitions. The index is at 633 nm, from ε∞ in a finite field, with that spectrum's dispersion.", "check_against_measurements": {"summary": "Against measurements on dense films and bulk glasses of oxides and oxynitrides, this method's mean error, and its root-mean-square error in a change, were: density 1% low and 5% (45 cases); Young's modulus 18% low and 21% (29 cases); index 1% high and 3% (34 cases); dielectric constant κ 3% low and 37% (76 cases); Tauc gap 13% low and 23% (31 cases, and 1 with no value). Over amorphous materials of all sorts, they were 1% high and 2% for 50 bond lengths, and 1% high and 13% for 53 coordination numbers. No formation energy or thermal conductivity was compared.", "properties": {"density": {"bar": "met", "least_change_taken_as_resolved": "12%"}, "Young's modulus": {"bar": "missed, with an error in a change of 21% (23% among films), against a bar of 11% and 64% for predicting no change", "least_change_taken_as_resolved": "26%"}, "refractive index": {"bar": "missed, with an error in a change of 4.1% among films, against a bar of 3.5% and 19% for predicting no change", "least_change_taken_as_resolved": "7%"}, "dielectric constant κ": {"bar": "missed, with an error in a change of 37% (45% among films), against a bar of 15% and 90% for predicting no change", "least_change_taken_as_resolved": "57%"}, "Tauc gap": {"bar": "missed, with an error in a change of 23%, against a bar of 9% and 39% for predicting no change", "least_change_taken_as_resolved": "26%"}, "mean bond length": {"bar": "missed, with an error in a change of 2.7% among films, against a bar of 2% and 22% for predicting no change", "least_change_taken_as_resolved": "4%"}, "mean coordination number": {"bar": "missed, with an error in a change of 13% (15% among films), against a bar of 10% and 69% for predicting no change", "least_change_taken_as_resolved": "17%"}}}, "atoms_in_the_cell": {"Ge": 4, "Hf": 2, "O": 70, "Ta": 20, "Ti": 4}, "density_g_per_cm3": 6.919, "youngs_modulus_gpa": 111.807, "mean_coordination": 5.533, "mean_bond_length_angstrom": 1.948, "formation_energy_ev_per_atom": -2.962, "static_dielectric_constant": 19.864, "refractive_index": 2.107, "tauc_gap_ev": 4.576, "bulk_modulus_gpa": 87.059, "shear_modulus_gpa": 43.472, "electronic_dielectric_constant": 4.259, "hse06_gap_between_levels_at_gamma_ev": 4.536, "failures": [], "structure_from_the_learned_potential": {"cubic_cell_side_angstrom": 11.104, "positions_angstrom": {"Ge": [[11.049, 3.373, 6.664], [2.265, 10.46, 2.733], [4.166, 6.681, 5.736], [4.367, 8.158, 2.69]], "Hf": [[8.71, 9.363, 9.9], [0.284, 9.1, 0.733]], "O": [[6.472, 3.388, 4.883], [4.477, 9.543, 9.952], [5.496, 7.492, 6.623], [8.972, 4.699, 4.863], [1.259, 10.87, 4.138], [1.072, 10.827, 8.534], [11.006, 1.848, 7.526], [3.602, 3.359, 8.515], [1.489, 4.143, 6.931], [3.001, 0.916, 2.145], [5.378, 8.412, 1.295], [9.786, 5.732, 9.789], [4.511, 3.729, 2.55], [2.669, 0.585, 10.528], [7.126, 9.758, 3.441], [5.842, 2.113, 9.47], [7.958, 6.209, 7.634], [8.349, 1.017, 0.887], [7.183, 10.94, 9.931], [1.72, 9.05, 10.523], [4.324, 2.391, 6.17], [9.957, 4.299, 7.757], [5.214, 7.643, 4.169], [6.216, 2.61, 0.824], [5.32, 5.333, 0.828], [6.855, 8.336, 9.661], [7.781, 9.6, 0.826], [8.582, 1.958, 5.916], [7.906, 6.125, 0.551], [8.245, 7.545, 4.842], [10.963, 7.936, 3.919], [2.646, 8.789, 7.875], [8.203, 1.303, 3.415], [0.468, 6.97, 1.238], [3.774, 0.322, 8.118], [1.594, 8.812, 2.352], [10.639, 6.623, 6.2], [1.017, 10.993, 1.375], [10.952, 3.078, 4.927], [0.455, 5.539, 3.909], [3.328, 6.8, 2.249], [6.457, 1.035, 7.206], [2.912, 5.368, 10.431], [0.553, 9.087, 6.202], [7.779, 3.959, 2.57], [9.462, 10.576, 5.313], [9.739, 8.072, 0.042], [1.918, 4.932, 2.159], [3.191, 2.931, 0.645], [0.861, 4.08, 9.479], [9.508, 8.181, 8.46], [7.07, 9.797, 6.166], [5.133, 1.588, 3.575], [0.847, 6.584, 8.324], [9.992, 10.063, 2.614], [5.506, 5.755, 9.013], [2.629, 7.421, 5.203], [3.832, 9.75, 3.182], [4.482, 5.131, 5.066], [9.38, 6.309, 2.548], [3.169, 6.189, 7.299], [10.306, 10.476, 10.47], [0.764, 2.554, 2.141], [9.115, 10.856, 8.132], [10.266, 4.375, 0.617], [2.583, 3.187, 4.271], [0.227, 1.893, 10.472], [9.096, 2.036, 9.454], [5.43, 0.166, 0.984], [7.953, 3.739, 10.564]], "Ta": [[1.603, 7.647, 6.914], [8.071, 0.269, 6.606], [2.401, 4.765, 8.524], [4.777, 1.806, 7.925], [9.874, 6.427, 7.96], [9.709, 6.362, 4.37], [10.69, 0.682, 8.981], [3.465, 4.887, 1.026], [2.74, 10.152, 9.357], [4.487, 3.311, 4.552], [10.146, 3.795, 9.958], [10.925, 9.731, 4.572], [4.701, 1.851, 1.829], [7.427, 1.744, 10.492], [8.139, 3.029, 4.326], [8.317, 10.82, 2.326], [6.412, 7.031, 8.287], [7.035, 4.541, 0.966], [5.916, 9.719, 0.041], [1.617, 1.612, 0.694]], "Ti": [[6.813, 8.625, 4.807], [1.384, 6.803, 2.762], [1.039, 3.68, 3.562], [9.742, 6.257, 0.709]]}}, "structure_relaxed_by_dft": {"cubic_cell_side_angstrom": 11.021, "positions_angstrom": {"Ge": [[10.94, 3.322, 6.58], [2.26, 10.419, 2.742], [4.141, 6.649, 5.642], [4.347, 8.127, 2.661]], "Hf": [[8.672, 9.286, 9.818], [0.294, 9.028, 0.764]], "O": [[6.463, 3.318, 4.831], [4.446, 9.385, 9.858], [5.459, 7.461, 6.571], [8.837, 4.758, 4.947], [1.252, 10.861, 4.135], [1.053, 10.672, 8.436], [10.963, 1.791, 7.429], [3.536, 3.325, 8.439], [1.447, 4.132, 6.835], [2.975, 0.959, 2.142], [5.387, 8.33, 1.294], [9.761, 5.691, 9.737], [4.478, 3.73, 2.527], [2.641, 0.558, 10.414], [7.026, 9.731, 3.416], [5.702, 2.069, 9.483], [7.871, 6.086, 7.6], [8.284, 1.015, 0.871], [7.131, 10.843, 9.833], [1.722, 8.936, 10.46], [4.281, 2.319, 6.108], [9.858, 4.227, 7.713], [5.168, 7.584, 4.151], [6.211, 2.625, 0.834], [5.309, 5.329, 0.808], [6.821, 8.266, 9.599], [7.748, 9.513, 0.82], [8.552, 1.974, 5.934], [7.851, 6.124, 0.513], [8.205, 7.596, 4.88], [10.905, 7.885, 3.908], [2.617, 8.676, 7.771], [8.228, 1.303, 3.407], [0.457, 6.907, 1.3], [3.75, 0.251, 8.022], [1.62, 8.753, 2.385], [10.61, 6.603, 6.172], [1.04, 10.907, 1.359], [10.739, 3.048, 4.837], [0.396, 5.48, 3.897], [3.322, 6.756, 2.206], [6.435, 1.103, 7.225], [2.874, 5.364, 10.359], [0.543, 9.056, 6.165], [7.812, 3.953, 2.563], [9.344, 10.497, 5.267], [9.695, 8.001, 0.029], [1.92, 4.895, 2.209], [3.176, 2.928, 0.623], [0.865, 4.03, 9.405], [9.431, 8.101, 8.372], [6.916, 9.778, 6.163], [5.122, 1.56, 3.523], [0.859, 6.492, 8.277], [9.945, 9.955, 2.572], [5.376, 5.71, 8.933], [2.557, 7.303, 5.06], [3.846, 9.724, 3.171], [4.496, 5.076, 5.036], [9.246, 6.316, 2.541], [3.133, 6.146, 7.177], [10.258, 10.396, 10.415], [0.719, 2.529, 2.1], [9.063, 10.73, 8.076], [10.174, 4.324, 0.647], [2.545, 3.128, 4.242], [0.207, 1.889, 10.373], [9.01, 2.004, 9.344], [5.381, 0.178, 0.923], [7.9, 3.725, 10.454]], "Ta": [[1.539, 7.534, 6.803], [8.003, 0.29, 6.587], [2.365, 4.768, 8.451], [4.696, 1.783, 7.887], [9.772, 6.333, 7.901], [9.612, 6.36, 4.345], [10.625, 0.652, 8.903], [3.46, 4.912, 1.038], [2.719, 10.005, 9.244], [4.483, 3.261, 4.509], [10.073, 3.732, 9.894], [10.846, 9.696, 4.544], [4.678, 1.847, 1.777], [7.354, 1.729, 10.393], [8.173, 3.034, 4.323], [8.269, 10.739, 2.311], [6.34, 6.966, 8.232], [7.023, 4.527, 0.971], [5.893, 9.626, 0.006], [1.631, 1.611, 0.657]], "Ti": [[6.739, 8.613, 4.802], [1.385, 6.758, 2.828], [1.022, 3.637, 3.507], [9.691, 6.217, 0.705]]}}, "run_times": ["melt and quench on the learned potential PET-MAD-S 1.6 (with VASP's single points, to correct its pressure), 6 runs (100 atoms): 7,789 to 8,411 s each on 4 vCPUs (AMD EPYC).", "r²SCAN+rVV10 relaxation in VASP, 6 runs (100 atoms): 1,345 to 4,708 s each on 16 vCPUs (AMD EPYC, Intel Xeon).", "r²SCAN response to a field in VASP, 4 runs (100 atoms): 1,199 to 2,959 s each on 16 vCPUs (AMD EPYC, Intel Xeon).", "r²SCAN+rVV10 force constants in VASP, 4 runs (100 atoms): 968 to 1,464 s each on 16 vCPUs (AMD EPYC, Intel Xeon).", "r²SCAN+rVV10 elastic constants in VASP, 6 runs (100 atoms): 1,677 to 2,524 s each on 16 vCPUs (AMD EPYC, Intel Xeon).", "HSE06 levels in VASP, 4 runs (100 atoms): 215 to 334 s each on 16 vCPUs (AMD EPYC).", "r²SCAN optical spectrum in VASP, 4 runs (100 atoms): 557 to 1,112 s each on 16 vCPUs (AMD EPYC, Intel Xeon)."]}